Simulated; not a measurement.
{"formula": "ZnSnP2", "space_group": "I-42d", "property": "an insulator's onset of absorption, refractive index and limiting solar efficiency", "method": {"name": "an absorption spectrum, starting from the crystal as relaxed in r²SCAN", "program": "dft", "settings": {"gap": "G0W0", "wavelength": 589, "thickness": 500}, "run_in": "r²SCAN", "by_quantity": ["optical gap: r²SCAN with independent particles and G₀W₀'s gap, where absorption reaches 1 per μm", "band gap: G₀W₀ from r²SCAN", "birefringence: r²SCAN with independent particles and G₀W₀'s gap, at long wavelengths; in size", "electronic permittivity: r²SCAN with independent particles and G₀W₀'s gap; a mean over directions", "refractive index: r²SCAN with independent particles and G₀W₀'s gap, at long wavelengths; a mean over directions"], "in_general": "Direct transitions are summed as independent particles, usually on r²SCAN's bands, and all are moved by one shift, to the chosen method's least direct gap. Excitons, local fields, phonons and spin–orbit coupling are left out. Abbe numbers are typically a quarter too high, and absorption near the edge is often only half the measured. The DFT code gives the shifted dielectric function and the gap's transitions, from few k-points, since it interpolates by k·p theory. Our own scripts work out the absorption, indices, Kane energy and a film's limiting efficiency under NREL's ASTM G173 spectrum.", "caveats": ["A shift to G₀W₀'s gap, with no excitons to draw the absorption back down, tends to make the index and its dispersion too low, most where the gap is wide."]}, "notes": ["A shift to G₀W₀'s gap, with no excitons to draw the absorption back down, tends to make the index and its dispersion too low, most where the gap is wide. Our tests of the index and the Abbe number were with HSE06's gap."], "structure": {"cell": {"a": 5.651, "c": 11.324}, "sites": [["Zn", "4a", 0, 0, 0], ["Sn", "4b", 0, 0, 0.5], ["P", "8d", 0.2283, 0.25, 0.125]], "relaxed_in": "r²SCAN", "starting_structure": "a calculated one from the Materials Project"}, "values": {"photon_energy_at_which_absorption_reaches_1_per_μm_in_eV": 1.71, "height_of_the_onset_of_absorption_above_the_band_gap_in_eV": 0.04, "Kane_energy_of_the_transition_across_the_least_direct_gap_in_eV": 12.56, "spread_of_the_onset_of_absorption_between_polarisations_in_eV": 0.01, "absorption_coefficient_at_589_nm_in_per_μm": 4.07, "limiting_solar_efficiency_of_a_film_500_nm_thick_in_%": 27.4, "refractive_index_at_589_nm": 3.67, "refractive_index_at_589_nm_if_that_lies_below_the_direct_gap": null, "long-wave_refractive_index_by_independent_particles": 3.15, "electronic_permittivity_by_independent_particles": 9.91, "birefringence_at_589_nm": 0.028, "birefringence_at_589_nm_if_that_lies_below_the_direct_gap": null, "long-wave_birefringence_by_independent_particles": 0.022, "Abbe_number": null, "band_gap_by_G₀W₀_to_which_the_spectrum_is_moved_in_eV": 1.66}, "notes_on_the_results": {"notes": ["Optical spectrum by independent particles, in the DFT code with r²SCAN, without excitons, local fields, phonons or spin–orbit coupling. Every transition is moved up by 0.41 eV, which makes the least direct gap the same as in G₀W₀ from r²SCAN, 1.66 eV. That is also its band gap.", "The transition across r²SCAN's least direct gap, at Γ, is allowed: its Kane energy 2|p|²/m is 12.56 eV, as a mean over polarisations (13 across c and 12 along c). That is summed over the 3 transitions within about 0.03 eV of the lowest.", "Averaged over polarisations, absorption reaches 1 per μm (10⁴ cm⁻¹) at 1.71 eV, which is 0.04 eV above the band gap of 1.66 eV, and 10 per μm at 2.56 eV. At 589 nm (2.10 eV) it is 4.1 per μm.", "The polarisations' onsets lie close together: their spread, from where one reaches 1 per μm to where all do, is 0.01 eV.", "Up to 9 eV, the mean ε₂ has peaks of 11 at 3.0 eV and 19 at 5.0 eV.", "With the ions held, the mean permittivity is 9.91 in the static limit, for a long-wave index of 3.15 and a birefringence of 0.022. At 589 nm the mean refractive index is 3.67 (3.68 across c and 3.66 along c), with a birefringence of 0.028. That photon's energy lies above the direct gap, so the index there is the real part of a complex one, and can change fast with the wavelength. The mean index rises by 0.4639 from 656 to 486 nm, for an Abbe number of 5.8, which doesn't count, since the crystal absorbs at or near those wavelengths.", "Sunlight (AM1.5G) offers 23.6 mA/cm² above the band gap of 1.66 eV, of which a film 500 nm thick on a mirror, with no reflection at its front, absorbs 21.8. With only the radiative loss of a perfect absorber with that gap, the film's efficiency would be 27.4%."]}, "run_times": {"this_calculation": ["G₀W₀@r²SCAN quasiparticle energies with their ground state, 10 runs (8 atoms): from 21 s (4 k-points, 447 bands, 100 eV screening cutoff) to 22 min (4 k-points, 1,773 bands, 260 eV screening cutoff) on 4 vCPUs, summing to 52 min.", "G₀W₀@r²SCAN quasiparticle energies with their ground state, 2 runs (8 atoms, 75 k-points, 447 bands, 100 eV screening cutoff): 5.7 to 8.1 min each on 16 vCPUs (Intel Xeon).", "r²SCAN single point with band energies (8 atoms, 75 k-points, bands at 15 k-points): 14 s on 4 vCPUs (Intel Xeon).", "r²SCAN single point with independent-particle optics, 2 runs (8 atoms, 5×5×5 k-mesh): 14 s (1 k-point for the optics, 13 empty bands) and 57 s (35 empty bands) on 4 vCPUs.", "Together these used 7.2 vCPU-hours."]}}